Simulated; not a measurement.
{"formula": "TiAgIn2", "space_group": "P4/mmm", "property": "electric field gradients and quadrupole couplings", "method": {"name": "r²SCAN", "program": "dft", "known_error": "In our tests on 74 crystals, none a known magnet or with a U, 83 quadrupole couplings lay typically 10% from the measured ones, but small ones can be far off, and in four salts with nearly degenerate d orbitals Fe's Mössbauer splittings were mostly 1.6 to 3 times too large."}, "notes": ["The gradients are for atoms at rest. Vzz is the tensor's principal value of largest size. A coupling is the size of eQVzz/h, for the isotope's tabulated quadrupole moment Q (Stone, IAEA, INDC(NDS)-0833, 2021).", "Spin–orbit coupling is left out, which can move the gradients at and beside In. In our tests it moved some heavy elements' by next to nothing, and Bi's in Bi₂Se₃ by over half.", "The gradients are those of the magnetic state, whose order, uneven filling of the orbitals or slight distortion can give a site a gradient or an asymmetry that the structure's symmetry forbids. Where it makes a site's atoms differ, the largest is given. An NQR line leaves out the hyperfine field of that order, which would split it.", "The remaining notes are on the crystal's structure and ground state.", "r²SCAN can give a metal moments that are too large, or that the real one lacks, and can choose the wrong order."], "caution": "Some of these results are doubtful; see the notes after them.", "structure": {"cell": {"a": 4.385, "c": 4.048}, "sites": [["Ti", "1a", 0, 0, 0], ["Ag", "1c", 0.5, 0.5, 0], ["In", "2e", 0, 0.5, 0.5]], "relaxed_in": "r²SCAN", "starting_structure": "a calculated one from the Alexandria database"}, "values": {"sites": {"Ti": {"Vzz_1e21_V_per_m2": -0.46, "asymmetry": 0.0, "isotope": "49Ti", "quadrupole_coupling_size_MHz": 2.76, "highest_NQR_line_MHz": 0.59}, "Ag": {"Vzz_1e21_V_per_m2": 6.15, "asymmetry": 0.0}, "In": {"Vzz_1e21_V_per_m2": 12.0, "asymmetry": 0.12, "Vzz_axis": "at right angles to c", "isotope": "115In", "quadrupole_coupling_size_MHz": 224, "highest_NQR_line_MHz": 37.3}}}, "ground_state": {"method": "r²SCAN", "program": "dft", "energy_above_hull_meV_per_atom": 33, "magnetic_order": "antiferromagnetic"}, "notes_on_the_results": {"notes": ["Among the atoms of In, Vzz lies along 2 different directions.", "By Löwdin's projections, In's p orbital along the axis of Vzz holds 0.70 electrons, and the two across it 0.87 each on average. These counts move charge from anions to cations, so they compare only between sites with like neighbours, and to about 0.03 electron. In our tests an imbalance of under 0.2 electron followed the gradient poorly.", "At Ti and Ag, a coarser mesh of k-points may change the gradient by up to a quarter, or by 0.04 × 10²¹ V/m² where it is small."]}, "run_times": {"this_property": ["r²SCAN single point with electric field gradients, 2 runs (8 atoms, spin-polarised): 19 s (1,100 k-points) and 41 s (2,560 k-points) on 16 vCPUs.", "r²SCAN single point (8 atoms, 588 k-points, spin-polarised): 44 s on 4 vCPUs (AMD EPYC).", "Together these used 19 vCPU-minutes."]}}